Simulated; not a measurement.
{"material": "Pm-3m ZrRh₃(111) on P6₃/mmc Ti₂AlC(0001)", "family": "joints between two conductors", "design": {"substrate": "Ti2AlC", "film": "ZrRh3", "fit": 1}, "method": "One abrupt interface between two stoichiometric slabs in vacuum, at 0 K, with the film strained to the substrate. Indices are on the axes of each space group's standard setting. Each crystal was relaxed beforehand in r²SCAN+rVV10 in VASP. The learned potential PET-MAD ranked its faces and endings, and with D3 chose the arrangement, and but for magnetic metals and some other magnets set the film's thinning and inner displacements and each slab's far face, which DFT holds as they are. r²SCAN+rVV10 in our DFT code (PAW, 480 eV, dipole correction) relaxed up to 6 Å on each side of the interface, and the same atoms of each slab alone, for up to three pairs of endings. The values are those of the pair with the highest work of separation less the cost of its two cuts, which is the potential's less what the bare slabs gain in DFT.", "check_against_measurements": {"summary": "The works were compared with published values for 30 pairs. The 6 pairs of solid elements, whose values rest on estimated surface energies, were 0.27 J/m² off (root mean square), but the 24 of a metal on a carbide, nitride or boride, mostly measured as liquid drops and then raised by 28% (the median by which the solid metals' calculated surface energies exceed their liquids' measured surface tensions), were 1.3 J/m² too high on average, and their differences hardly beat predicting none (1.15 against 1.26 J/m²). The work functions of 41 faces, nearly all of elements, were 0.31 eV off, and 0.11 eV too low on average. Works between other compounds, and the distance, are unchecked. About a fifth of the library was added after this comparison: most of its magnets, ordered alloys and semimetals, every crystal of over 24 atoms, and those with Pr, Nd or a noble gas.", "properties": {"work of separation": {"bar": "missed, with an error in a change of 1.18 J/m², against a bar of 0.45 and 1.44 for predicting no change", "least_change_taken_as_resolved": "1.45 J/m²"}, "contact potential": {"bar": "missed, with an error in a change of 0.41 eV, against a bar of 0.30 and 0.82 for predicting no change", "least_change_taken_as_resolved": "0.45 eV"}}}, "warnings": ["Nothing tests how far the two crystals would react in time, or whether this interface could be grown. Other faces, endings or oxygen contents can give very different values."], "substrate": {"formula": "Ti2AlC", "space_group": "P6_3/mmc", "lattice_lengths_A": [3.052, 3.052, 13.682], "face": "(0001)", "cells_in_the_ending": 1, "outer_planes_before_relaxing": "Ti, C at 1.1 Å, Ti at 2.3 Å", "on_the_relaxed_bare_face": "each element's outermost atom lies at a depth of 0.0 Å for Ti, 1.1 Å for C and 4.6 Å for Al", "bare_work_function_eV": 4.82}, "film": {"formula": "ZrRh3", "space_group": "Pm-3m", "lattice_lengths_A": [3.922, 3.922, 3.922], "face": "(111)", "cells_in_the_ending": 1, "outer_planes_before_relaxing": "ZrRh₃, ZrRh₃ at 2.3 Å", "on_the_relaxed_bare_face": "each element's outermost atom lies at a depth of 0.0 Å for Rh and 0.0 Å for Zr", "note": "The lattice lengths are the unstrained crystal's, and the bare levels the strained film's.", "bare_work_function_eV": 4.65}, "fit": "1 cell of ZrRh₃(111) on 3 of Ti₂AlC(0001), with [1-10] along [1-100], in 24.2 Å² and 48 atoms; the film is strained by −4.7% and −4.7% in the plane and +2.9% along its normal", "values": {"work_of_separation_J_per_m2": 5.32, "shortest_distance_across_A": 2.54, "contact_potential_eV": -0.17}, "standard_errors": {}, "definitions": {"work_of_separation_J_per_m2": "The energy to part the interface into two relaxed slabs, with the film still strained.", "shortest_distance_across_A": "The shortest distance between an atom of the substrate and one of the film.", "contact_potential_eV": "The film's work function less the substrate's, on the bare faces that join."}, "search": ["the learned potential PET-MAD, with D3's dispersion, relaxed 32 placings of 2 pairs of endings, and has a work of separation of 5.56 J/m² for this one", "Ti₂AlC ends, before relaxing and in one cell of its face, in Ti, C at 1.1 Å, Ti at 2.3 Å", "ZrRh₃ ends, before relaxing and in one cell of its face, in ZrRh₃, ZrRh₃ at 2.3 Å"], "other_endings": ["in the same DFT with Ti₂AlC ending in Al, Ti at 2.3 Å, which ranks 1.14 J/m² behind: contact potential +0.39 eV and work of separation 4.21 J/m², with a bare work function of 4.27 eV for Ti₂AlC and Rh–Al nearest across (its joined cell's furthest atom, of Rh, moved 0.36 Å)"], "bonding": "shortest distance across 2.54 Å (Rh–Ti, the film's atom first); contacts within 1.17 times their covalent radii and 0.7 Å of both atoms' shortest: Rh–Ti 28.9 per nm² at 2.54–3.22 Å, Zr–Ti 4.1 per nm² at 2.83 Å", "structure": {"cell_A": [[0.0, 5.286, 0.0], [-4.578, -2.643, 0.0], [0.0, 0.0, 38.4]], "symbols": "Al Ti C Ti Al Ti C Ti Al Ti C Ti Al Ti C Ti Al Ti C Ti Al Ti C Ti Zr Rh Rh Rh Zr Rh Rh Rh Zr Rh Rh Rh Zr Rh Rh Rh Zr Rh Rh Rh Zr Rh Rh Rh", "substrate_atoms": 24, "positions_from_the_learned_potential_A": [[-3.05, 1.76, 6.55], [-1.52, 0.88, 8.78], [-3.05, -0.0, 9.95], [-3.05, 1.76, 11.09], [-1.53, 0.88, 13.34], [-3.05, 1.77, 15.6], [-3.04, 0.0, 16.72], [-1.51, 0.9, 17.93], [-4.57, -0.88, 6.55], [-3.05, 3.52, 8.78], [-4.58, 2.64, 9.95], [-4.58, -0.88, 11.09], [-3.05, -1.76, 13.34], [-4.58, -0.9, 15.59], [-4.58, 2.62, 16.76], [-3.07, -1.73, 17.95], [-1.52, 4.4, 6.55], [-4.58, 0.88, 8.78], [-1.52, 2.64, 9.95], [-1.52, 4.4, 11.09], [0.0, 3.52, 13.34], [-1.53, -0.88, 15.6], [-1.53, 2.64, 16.73], [-4.57, 0.81, 17.82], [-1.58, 1.43, 31.85], [-3.87, 0.11, 31.85], [-3.87, 2.76, 31.85], [-1.59, 4.08, 31.85], [-3.11, -1.21, 29.56], [-0.82, 0.11, 29.56], [-0.82, 2.75, 29.56], [-3.11, 1.43, 29.56], [-0.06, 4.08, 27.25], [-2.35, 2.76, 27.25], [-2.35, 0.11, 27.25], [-0.06, 1.43, 27.25], [-1.58, 1.44, 24.98], [-3.87, 0.11, 24.93], [-3.87, 2.76, 24.92], [-1.59, 4.08, 24.93], [-3.11, -1.23, 22.55], [-0.83, 0.12, 22.62], [-0.83, 2.74, 22.65], [-3.1, 1.42, 22.64], [-0.06, 4.1, 20.54], [-2.31, 2.66, 20.18], [-2.36, 0.05, 20.16], [-0.07, 1.43, 20.09]], "relaxed_positions_A": [[-3.05, 1.76, 6.55], [-1.52, 0.88, 8.78], [-3.05, -0.0, 9.95], [-3.05, 1.76, 11.09], [-1.53, 0.88, 13.34], [-3.05, 1.81, 15.61], [-3.06, 0.05, 16.74], [-1.52, 0.94, 17.96], [-4.57, -0.88, 6.55], [-3.05, 3.52, 8.78], [-4.58, 2.64, 9.95], [-4.58, -0.88, 11.09], [-3.05, -1.76, 13.34], [-4.58, -0.86, 15.6], [-4.59, 2.67, 16.75], [-3.07, -1.7, 17.98], [-1.52, 4.4, 6.55], [-4.58, 0.88, 8.78], [-1.52, 2.64, 9.95], [-1.52, 4.4, 11.09], [0.0, 3.52, 13.34], [-1.54, -0.84, 15.61], [-1.53, 2.69, 16.74], [-4.58, 0.9, 17.87], [-1.57, 1.23, 31.94], [-3.86, -0.1, 31.95], [-3.86, 2.55, 31.95], [-1.58, 3.87, 31.95], [-3.1, -1.41, 29.66], [-0.81, -0.09, 29.65], [-0.81, 2.55, 29.66], [-3.1, 1.23, 29.66], [-0.05, 3.87, 27.35], [-2.34, 2.55, 27.35], [-2.34, -0.09, 27.35], [-0.05, 1.23, 27.35], [-1.57, 1.23, 25.1], [-3.85, -0.1, 25.01], [-3.86, 2.56, 25.0], [-1.58, 3.88, 25.01], [-3.09, -1.42, 22.54], [-0.82, -0.06, 22.73], [-0.82, 2.53, 22.75], [-3.06, 1.23, 22.75], [-0.04, 3.86, 20.68], [-2.31, 2.46, 20.13], [-2.32, -0.14, 20.14], [-0.05, 1.21, 20.1]], "largest_force_eV_per_A": 0.02}, "run_times": ["structure search with the learned potential PET-MAD and D3 (48 atoms): 147 s on 16 vCPUs (Intel Xeon).", "r²SCAN+rVV10 relaxation of a slab in our DFT code, 5 runs (24 to 48 atoms): 29 to 162 s each on 16 vCPUs (Intel Xeon).", "r²SCAN+rVV10 single point of a slab in our DFT code, 5 runs (24 to 48 atoms): 39 to 152 s each on 16 vCPUs (AMD EPYC, Intel Xeon)."]}